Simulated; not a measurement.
{"formula": "KMg4As3", "space_group": "R-3m", "property": "effective masses", "method": {"name": "r²SCAN+rVV10 without spin–orbit coupling or phonons, as the bare bands' conductivity masses, averaged over each edge's carriers at 300 K", "program": "The DFT code and BoltzTraP2 26.3.1", "known_error": "In our tests against HSE06 with spin–orbit coupling, r²SCAN's mean masses were 8% off for the electrons of 12 semiconductors and 13% off for the holes of nine, which were mostly too light."}, "notes": ["A carrier's mass is the harmonic mean over directions.", "The distance to the next band is the least at one k-point, among the states within 0.1 eV of the edge.", "Spin–orbit coupling splits a degenerate valence top, and can make the holes' density-of-states mass lighter.", "The remaining notes are on the crystal's structure and ground state.", "The gap in r²SCAN+rVV10 is typically 20 to 30% too narrow, by our tests."], "values": {"electron_mass_mₑ": 0.29, "electron_masses_by_direction_mₑ": {"in the ab plane": 0.22, "along c": 0.92}, "electron_density_of_states_mass_mₑ": 0.47, "effective_density_of_conduction_states_at_300_K_per_cm3": 8e+18, "conduction_bottom_at": "Γ", "distance_to_the_next_conduction_band_eV": 0.89, "hole_mass_mₑ": 0.85, "hole_masses_by_direction_mₑ": {"in the ab plane": 0.61, "along c": 3.4}, "hole_density_of_states_mass_mₑ": 1.8, "effective_density_of_valence_states_at_300_K_per_cm3": 5.9e+19, "valence_top_at": "Γ", "distance_to_the_next_valence_band_eV": 0.0}, "structure": {"cell": {"a": 4.393, "c": 35.579}, "sites": [["K", "3a", 0, 0, 0], ["Mg", "6c", 0, 0, 0.1976], ["Mg", "6c", 0, 0, 0.4124], ["As", "3b", 0, 0, 0.5], ["As", "6c", 0, 0, 0.2692]], "relaxed_in": "r²SCAN+rVV10", "starting_structure": "a calculated one from the Alexandria database"}, "ground_state": {"method": "r²SCAN+rVV10", "program": "dft", "energy_above_hull_meV_per_atom": 19, "magnetic_order": "none"}, "notes_on_the_results": {"notes": ["Two bands meet at the valence top, to within 5 meV."]}, "run_times": {"this_property": ["r²SCAN+rVV10 single point with band energies (8 atoms, 64 k-points, bands at 42 k-points): 10 s on 4 vCPUs (Intel Xeon).", "r²SCAN+rVV10 single point with band energies, 5 runs (8 atoms, 64 k-points): from 6 s (bands at 143 k-points) to 16 s (bands at 320 k-points) on 16 vCPUs (Intel Xeon), summing to 53 s.", "BoltzTraP2, band interpolation and Boltzmann transport (8 atoms, 6 bands, 510 irreducible k-points): 24 s on 4 vCPUs (Intel Xeon).", "Together these used 16 vCPU-minutes."]}}